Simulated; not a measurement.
{"formula": "EuIr2", "space_group": "Fd-3m", "property": "plasma frequency and Fermi velocity", "method": {"name": "r²SCAN", "program": "The DFT code and BoltzTraP2 26.3.1", "known_error": "In our tests on 28 metals, its plasma frequencies missed the measured ones by 13% in the median and were mostly too high, most of all in the magnets Fe and FeSn, at 1.7 and 2.6 times the measured."}, "notes": ["BoltzTraP2 interpolated the bands from 165 irreducible k-points. The sums over the Fermi surface are at 300 K, without spin–orbit coupling. The plasma frequency is Drude's, unscreened. All electrons are taken to have one mean free path λ, which isn't calculated. Correlations that make electrons heavier are left out.", "These are the figures of the magnetic order that is given, and can change much with that order.", "The remaining notes are on the crystal's structure and ground state.", "r²SCAN puts Eu's filled 4f levels too high, which narrows the gap of a compound of divalent Eu or closes it, and its volume can be 5% too small. It also binds trivalent Eu too weakly, by about 0.6 eV for each Eu atom beyond its usual error, in our test against measurement.", "r²SCAN can give a metal moments that are too large, or that the real one lacks, and can choose the wrong order."], "values": {"plasma_frequency_eV": 3.65, "rms_fermi_velocity_1e5_m_per_s": 2.62, "resistivity_times_mean_free_path_1e-16_ohm_m2": 12.2, "spin_polarisation_of_current_percent": -31}, "structure": {"origin_choice": 2, "cell": {"a": 7.616}, "sites": [["Eu", "8a", 0.125, 0.125, 0.125], ["Ir", "16d", 0.5, 0.5, 0.5]], "relaxed_in": "r²SCAN", "starting_structure": "a calculated one from the Materials Project"}, "ground_state": {"method": "r²SCAN", "program": "dft", "energy_above_hull_meV_per_atom": 0, "magnetic_order": "ferromagnetic"}, "notes_on_the_results": {"notes": ["The mean plasma frequency is 2.14 eV for the majority spin and 2.96 eV for the minority spin, which add in squares. In these sums the two spins have 1.19 and 0.18 states per eV and atom, with root-mean-square velocities of 1.64 and 5.85 × 10⁵ m/s. With one relaxation time, the current's spin polarisation is 31%, in favour of the minority spin."]}, "run_times": {"this_property": ["r²SCAN single point with band energies, 2 runs (6 atoms, 1,024 k-points, spin-polarised): 14 s (bands at 35 k-points) and 25 s (bands at 72 k-points) on 4 vCPUs (AMD EPYC).", "r²SCAN single point with band energies, 3 runs (6 atoms, 1,024 k-points, spin-polarised): from 10 s (bands at 165 k-points) to 21 s (bands at 320 k-points) on 16 vCPUs (AMD EPYC), summing to 47 s.", "BoltzTraP2, band interpolation and Boltzmann transport, 3 runs (6 atoms, 21 bands): from 26 s (35 irreducible k-points) to 32 s (72 irreducible k-points) on 4 vCPUs (AMD EPYC), summing to 84 s.", "Together these used 21 vCPU-minutes."]}}